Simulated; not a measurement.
{"formula": "Zn2GaTe4", "space_group": "I-42m", "property": "relaxed structure and formation energy", "method": {"name": "r²SCAN+rVV10", "program": "dft"}, "notes": ["A learned potential took the relaxation's first steps, and DFT finished it. No distortion of lower symmetry was looked for, except any that an order of spins or orbitals brings, so the crystal may be unstable against one.", "The values with spin–orbit coupling rest on a further run, with no atom moved. All the others leave it out.", "The hull is built from a list of measured and predicted phases of these elements, in the same method. Most of those were relaxed by a learned potential and then loosely by DFT, which in a few left the potential's cell as it was.", "The states at the Fermi level are averaged over about 0.1 eV.", "The formation energy is relative to hcp Zn, α-Ga and trigonal Te.", "Our list of phases has no other structure of this formula, so none was compared."], "structure": {"cell": {"a": 5.936, "c": 11.623}, "sites": [["Zn", "4d", 0, 0.5, 0.25], ["Ga", "2a", 0, 0, 0], ["Te", "8i", 0.231, 0.231, 0.3838]], "relaxed_in": "r²SCAN+rVV10", "before_relaxation": {"source": "a calculated one from the Alexandria database", "space_group": "I-42m", "cell": {"a": 6.015, "c": 11.851}, "sites": [["Zn", "4d", 0, 0.5, 0.25], ["Ga", "2a", 0, 0, 0], ["Te", "8i", 0.2307, 0.2307, 0.3841]]}}, "values": {"formation_energy_eV_per_atom": -0.362, "energy_above_hull_meV_per_atom": 90, "cohesive_energy_eV_per_atom": 2.71, "band_gap_eV": 0.0, "states_at_fermi_level_per_eV_per_atom": 0.54, "unenhanced_sommerfeld_coefficient_mJ_per_K2_per_mol_of_atoms": 1.27, "density_g_per_cm3": 5.77, "volume_Å3_per_atom": 29.25, "magnetic_order": "none", "formation_energy_with_spin_orbit_eV_per_atom": -0.363, "band_gap_with_spin_orbit_eV": 0.0, "states_at_fermi_level_with_spin_orbit_per_eV_per_atom": 0.5, "dimensions_of_bonding": 3, "is_polar": false, "nearest_neighbours_Å": {"Zn–Te": 2.62, "Ga–Te": 2.63}, "neighbours": {"Zn": "4 Te at 2.62 Å [ZnTe₄ tetrahedron]", "Ga": "4 Te at 2.63 Å [GaTe₄ tetrahedron, angles 105 to 118°]", "Te": "2 Zn at 2.62 Å and 1 Ga at 2.63 Å"}, "lowest_mixture_of_other_formulas": [{"formula": "ZnGa2Te4", "space_group": "I-4", "share_of_atoms": 0.5, "formation_energy_eV_per_atom": -0.447, "structure_is_from": "the Materials Project"}, {"formula": "ZnTe", "space_group": "F-43m", "share_of_atoms": 0.429, "formation_energy_eV_per_atom": -0.534, "structure_is_from": "the Materials Project"}, {"formula": "Te", "share_of_atoms": 0.071}], "energy_above_that_mixture_meV_per_atom": 90}, "notes_on_the_results": {"notes": ["Through its 4 Te, Zn shares corners with 4 Zn (Zn–Te–Zn 107°) and 4 Ga. Through its 4 Te, Ga shares corners with 8 Zn.", "No lower state came from starting with parallel or opposed spins."], "on_the_method": {"known_error": "On compounds with a large volume per atom in our tests, it missed measured formation enthalpies by 0.06 eV per atom and volumes by 1.7% on average. Its competing phases and elements may have used any of our builds. Put on one zero, their energies agreed within 0.13 meV per atom in nine of ten, but about one magnetic run in fifty ended in another state."}}, "run_times": {"relaxation_and_ground_state": ["The learned potential PET-MAD, first guess at the structure, which DFT may not use (7 atoms): 18 s on 4 vCPUs (AMD EPYC).", "r²SCAN+rVV10 single point, 10 runs: from 11 s (7 atoms, 144 k-points, light settings) to 33 s (7 atoms, 147 k-points, spin-polarised, light settings) on 4 vCPUs (Intel Xeon), summing to 3.8 min.", "r²SCAN+rVV10 single point, 2 runs (spin-polarised, light settings): 17 s (7 atoms, 147 k-points) and 19 s (14 atoms, 72 k-points) on 16 vCPUs (Intel Xeon).", "r²SCAN+rVV10 relaxation (7 atoms, 200 k-points, 6 steps): 7 s on 16 vCPUs (AMD EPYC).", "r²SCAN+rVV10 single point with band energies (7 atoms, 245 k-points, bands at 105 k-points): 16 s on 16 vCPUs (Intel Xeon).", "r²SCAN+rVV10 single point with density of states (7 atoms, 5×5×5 k-mesh, 10×10×10 k-mesh for the density of states): 13 s on 4 vCPUs (AMD EPYC).", "r²SCAN+rVV10+SOC single point with density of states (7 atoms, 5×5×5 k-mesh, 10×10×10 k-mesh for the density of states): 29 s on 16 vCPUs (Intel Xeon).", "Together these used 41 vCPU-minutes."]}}